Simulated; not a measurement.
{"formula": "Li2Sc2Pd2PbSn", "space_group": "P-4m2", "property": "spin–orbit splittings at the band edges", "method": {"name": "r²SCAN with spin–orbit coupling", "program": "dft", "known_error": "In our tests on 11 semiconductors with no atom heavier than tellurium, r²SCAN's split-off energies were typically 5% under the measured ones (in Carrier and Wei, arXiv:cond-mat/0403409), while its gaps are usually too narrow, and its spin splittings have had only one test against measurement (Sakano et al., arXiv:1205.3005)."}, "notes": ["The bands, and so the gap, were made self-consistent with spin–orbit coupling, with no atom moved.", "Coordinates of k are in the reciprocal axes of the conventional cell.", "The remaining notes are on the crystal's structure and ground state.", "Without spin–orbit coupling, the gap in r²SCAN of a compound of Pb, Bi or Po can be far wider than the real one, as it is in PbTe and Bi₂Te₃."], "structure": {"cell": {"a": 4.625, "c": 6.546}, "sites": [["Li", "2g", 0, 0.5, 0.255], ["Sc", "1a", 0, 0, 0], ["Sc", "1c", 0.5, 0.5, 0.5], ["Pd", "2g", 0, 0.5, 0.7398], ["Pb", "1b", 0.5, 0.5, 0], ["Sn", "1d", 0, 0, 0.5]], "relaxed_in": "r²SCAN", "starting_structure": "a calculated one from the Open Quantum Materials Database"}, "values": {"r²SCAN_gap_without_the_coupling_eV": 0.42, "r²SCAN_gap_with_the_coupling_eV": 0.42, "valence_top_at": "near k = (0.21, 0, 0)", "conduction_bottom_at": "near k = (0.01, 0.01, 0)", "valence_spin_splitting_meV": 6, "conduction_spin_splitting_meV": 10, "conduction_spin_splitting_coefficient_α_eV_Å": 0.24}, "ground_state": {"method": "r²SCAN", "program": "dft", "energy_above_hull_meV_per_atom": 0, "magnetic_order": "none"}, "notes_on_the_results": {"notes": ["Without the coupling, neither edge is a threefold level that lies clear of the other bands, so no split-off energy is given.", "Spins at the valence edge: the band's two branches lie 6.1 meV apart. The edge is a valley away from the k-points at which time reversal makes them meet, so it has no linear coefficient.", "Spins at the conduction edge: the band's two branches lie 9.5 meV apart. The edge lies 0.020 Å⁻¹ from Γ, where time reversal makes them meet, and 2.4 meV lower than the band there. Near Γ they part by 2αk, with a linear coefficient α of 0.24 eV Å across [0 0 1] and next to nothing along it. The spins turn the opposite way to k as k goes round the point, in Dresselhaus's pattern. Their component along any one axis makes up at most 50% of their squared length, with each direction of k weighted by its splitting squared. Rashba's pattern makes up 0% of the spins' squared length, with the same weights."]}, "run_times": {"this_property": ["r²SCAN+SOC single point with band energies (8 atoms, 96 k-points, with a search for the band edges over many further k-points): 20 s on 16 vCPUs (Intel Xeon)."]}}